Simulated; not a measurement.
{"formula": "Ca2Zr3O8", "space_group": "C2/m", "property": "point defect", "of": {"defect": "Nb on Zr's site", "site": ["Zr", "4h", 0, 0.2639, 0.5]}, "method": {"name": "DD-RSH-CAM supercell at one k-point, with the atoms held where r²SCAN left them after a search in PBEsol, and corrected for its size", "program": "VASP 6.6.1, with our DFT code for the band gap and the permittivities, and pydefect 0.10.1 for the correction", "known_error": "Seventeen donors' levels were 0.19 eV from measured ones on average, but the six deeper than 0.1 eV were 0.4 off and the worst 1.7."}, "notes": ["VASP then ran DD-RSH-CAM on five of the defect's structures and on the perfect cell, with the atoms held. Those are the states that were stable in r²SCAN or might become so, with any other spin that lay lowest in PBEsol but that neither of the two could hold, and the hybrid hasn't tested any other charge. The valence-band top is the perfect cell's highest level, moved by r²SCAN's step from its k-point to the true top, and the gap of 7.0 eV is DD-RSH-CAM's by our DFT code. DD-RSH-CAM's share of exact exchange falls from 100% at short range to 27% at long range, which is the inverse of the crystal's electronic permittivity, and is half way between at 0.3 Å. Where a band edge is made of d levels whose shell isn't full, DD-RSH-CAM's gap can be far too wide: by 1 to 3 eV in the monoxides from MnO to NiO (Liu et al., 2020, J. Phys.: Condens. Matter 32, 015502). In our tests it is 0.7 eV too wide in TiO₂, whose shell is empty, and in LiCoO₂, whose cobalt has no moment, it is 6.5 eV where HSE06 gives 4.2.", "Where Nb has a partly filled d or f shell, its levels are less sure, since its structures and spins come from semilocal functionals, and a hybrid too can misplace such a shell.", "Each charge's spin was chosen at a k-point that splits degenerate levels, and in PBEsol unless another came close there, so a higher one may be the true one. Only the nearest neighbours are listed, so longer bonds may be left out.", "The remaining notes are on the crystal's structure and ground state.", "The gap in r²SCAN is typically 20 to 30% too narrow, by our tests."], "caution": "Some of these results are doubtful; see the notes after them.", "values": {"host_band_gap_eV": 7.02, "stable_charges": [1, 0, -1, -2], "transition_levels": [{"charges": "+1/0", "above_valence_band_eV": 4.98, "below_conduction_band_eV": 2.04}, {"charges": "0/-1", "above_valence_band_eV": 5.81, "below_conduction_band_eV": 1.21}, {"charges": "-1/-2", "above_valence_band_eV": 6.56, "below_conduction_band_eV": 0.45}]}, "structure": {"cell": {"a": 11.301, "b": 6.514, "c": 5.422, "beta": 111.2}, "sites": [["Ca", "4i", 0.2799, 0, 0.849], ["Zr", "2a", 0, 0, 0], ["Zr", "4h", 0, 0.2639, 0.5], ["O", "4i", 0.1017, 0, 0.4138], ["O", "4i", 0.3968, 0, 0.5687], ["O", "8j", 0.1109, 0.2185, 0.8974]], "relaxed_in": "r²SCAN", "starting_structure": "a calculated one from the Open Quantum Materials Database"}, "ground_state": {"method": "r²SCAN", "program": "our DFT code", "energy_above_hull_meV_per_atom": 59, "magnetic_order": "none"}, "notes_on_the_results": {"notes": ["Charges from +1 to −3 were calculated, in a supercell of 65 atoms whose images lie 9.7 Å apart. There, at one mean-value k-point, away from Γ, VASP relaxed 21 defect structures with PBEsol, and then, with r²SCAN, the best at each charge that the defect held. A relaxation stops, often at its first step in the second functional, once it is predicted to gain under 4 meV more in the first or 8 meV in the second, and that gain is counted. One that runs out of steps may have up to 50 meV left. The size correction (after Kumagai and Oba) uses a static permittivity of 10.7 to 19.2 by axis. Of two sites it is on the one that is lowest at a charge of +1, by 0.10 eV in PBEsol. Its other charges were started only there, and on another site its levels may differ.", "As the Fermi level rises through the gap, the defect's charge goes from +1 to 0, then −1, then −2. (+1/0) lies 4.98 eV above the valence-band top and 2.04 eV below the conduction-band bottom. (0/−1) lies 5.81 eV above the valence-band top and 1.21 eV below the conduction-band bottom. (−1/−2) lies 6.56 eV above the valence-band top and 0.45 eV below the conduction-band bottom.", "Counting from the valence-band top, the study from r²SCAN's energies, in HSE06's gap of 5.4 eV, has (+1/0) at 4.19 eV; (0/−1) at 4.72 eV; (−1/−2) at 5.25 eV. That puts (+1/0) 1.20 eV, (0/−1) 0.68 eV and (−1/−2) 0.14 eV below HSE06's conduction-band bottom.", "At a charge of +1, it has 6 O at 1.94 to 2.15 Å, where Zr had 6 O at 2.04 to 2.21 Å. At a charge of 0, with one unpaired electron and 85% of the atoms' spin on one Nb, it has 6 O at 2.01 to 2.26 Å, where Zr had 6 O at 2.04 to 2.21 Å. At a charge of −1, with two unpaired electrons and 88% of the atoms' spin on one Nb, it has 6 O at 2.08 to 2.28 Å, where Zr had 6 O at 2.04 to 2.21 Å. At a charge of −2, with three unpaired electrons and 83% of the atoms' spin on one Nb, it has 6 O at 2.20 to 2.28 Å, where Zr had 6 O at 2.04 to 2.21 Å.", "At a charge of −3, DD-RSH-CAM leaves a force of 0.7 eV/Å, net of any in the perfect cell, on an atom of a localised state that misses being stable by 0.36 eV, so that state might gain up to some tenths of an eV by relaxing.", "In r²SCAN another spin lay about as low at a charge of −2. The hybrid may not have been run with that spin, so such a charge may be more stable than it seems here.", "In the study in r²SCAN, the last electron at a charge of −2 is bound hardly more deeply, if at all, than one that traps itself in the perfect crystal, which gains 0.31 eV with its self-interaction avoided. So it may belong or pass to the host, and that charge may not be stable.", "The remaining notes are on the crystal's structure and ground state.", "Learned potentials relaxed some other structures of this formula and put them higher, and DFT didn't calculate them, so one may still be lower."]}, "run_times": {"this_property": ["Our DFT code, r²SCAN DFPT permittivity and Born charges with their ground state (13 atoms, 60 k-points, further k-points of its own for the field's response): 19 s on 4 vCPUs (AMD EPYC 9R45).", "Our DFT code, RPA@r²SCAN dielectric matrix at one q-point with its ground state (13 atoms, 4 k-points, 776 empty bands, 150 eV screening cutoff): 12 s on 16 vCPUs (AMD EPYC).", "Our DFT code, DD-RSH-CAM single point (13 atoms, 30 k-points): 22 s on 16 vCPUs (AMD EPYC).", "Our DFT code, DD-RSH-CAM's screened stand-in single point with band energies (13 atoms, 30 k-points, bands at 6 k-points): 47 s on 16 vCPUs (Intel Xeon).", "Our DFT code, r²SCAN single point (13 atoms, 60 k-points): 6 s on 4 vCPUs (Intel Xeon Platinum 8488C).", "Our DFT code, HSE06 single point with band energies (13 atoms, 30 k-points, bands at 6 k-points): 40 s on 16 vCPUs (AMD EPYC).", "Our DFT code, r²SCAN single point with band energies (13 atoms, 135 k-points, bands at 4 k-points): 13 s on 4 vCPUs (Intel Xeon 6975P-C).", "Our DFT code, r²SCAN DFPT Γ-point phonons, permittivity and Born charges with their ground state (13 atoms, 60 k-points, further k-points of its own for the field's response): 16 s on 16 vCPUs (AMD EPYC).", "pydefect, finite-size charge corrections, 28 runs: 1 to 3 s each on 4 vCPUs (AMD EPYC), summing to 67 s.", "Its runs, timed or not, include those on the perfect crystal, and the semilocal search for the defect's structures."]}}